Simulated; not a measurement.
{"material": "amorphous Si₀.₇Hf₀.₃O₂ on GaAs", "family": "amorphous insulators on silicon, germanium and other cubic channels", "design": {"channel": "GaAs", "host": "Si", "guest": "Hf", "share": 0.3, "nitrogen": 0}, "what": "one periodic stack of amorphous Si₀.₇Hf₀.₃O₂ and GaAs(001), with two interfaces", "formula": "Ga48Hf14As40O106Si33", "method": "A stack is periodic, with two abrupt interfaces on GaAs(001), and has no native oxide, interlayer, hydrogen or fixed charge. Both of the channel's faces end in Ga. The insulator has just enough extra anions to take the electrons of the faces' cut bonds. The insulator was melted and quenched between the faces by the learned potential PET-MAD, with every mass set to 25 u, under restraints that keep the channel whole, its back bonds free of anions, the anions apart and the film unpolarised. Then r²SCAN relaxed it for up to about eight steps at one k-point, with the channel's inner planes held, and lined up the two sides by the potentials at their atoms. The insulator's edges are medians over 6 cells of the glass alone, which PET-MAD quenched and r²SCAN relaxed. They are from PBE0 with 1/ε∞ of exact exchange, in one snapshot of PET-MAD's zero-point and 300 K vibrations. The channel's edges are HSE06's at r²SCAN's lattice, with the valence edge raised as spin–orbit coupling raises r²SCAN's. The code is our DFT code, but for the channel's lattice and spin–orbit shift and the glass's ε∞, which are VASP's.", "check_against_measurements": {"summary": "This method failed its check, against internal photoemission from one group on 12 channels and photoemission from seven groups on silicon. Between channels, a change in the insulator's conduction edge over the channel's valence edge was 0.68 eV off (root mean square), where 0.5 was allowed and predicting no change gives 0.70. A change of insulator was 0.69 eV off for electrons, against 0.64, and 0.87 for holes, against 0.92. Without silica, both were about twice as far off as predicting no change. Against internal photoemission, the conduction edges of insulators other than silica lay 0.5 eV too low on silicon, on average, and 0.5 eV too high on germanium. Barriers for holes were 0.7 eV too high on average, and Al₂O₃'s and HfO₂'s on silicon 0.9 to 2.3 eV too high. Nine of the alloy channels weren't compared, SiGe among them. The channel's gap, which the barrier for electrons subtracts, is unchecked, as are the density, the permittivity and the bonds.", "properties": {}}, "caveats": ["The potential feels no long-range field, and it sets where the ions near the interface end up, and so the interface's dipole. Melting eight pairs again in r²SCAN moved their mean barriers by up to 0.7 eV, and the standard errors leave that out.", "A stack has a gap if r²SCAN gives it over 0.3 eV at its one k-point. The others are averaged in, and the mean is unsound if they are the majority.", "By our own rule, a cell is partly crystallised if its cations' strongest Bragg peak is over half a perfect crystal's. Glassy ones have 0.15 to 0.4 of it, and some lie between.", "The hybrid's gaps of these glasses can miss those of real films by about 2 eV either way. Silica's is 9.9 eV against a measured 8.9 (Afanas'ev and Stesmans, 2000)."], "this_stack": {"electron_barrier_ev": 3.292, "hole_barrier_ev": 3.924, "r2scan_gap_at_one_k_point_ev": 1.788}, "mean_of_all_stacks": {"electron_barrier_ev": 3.045, "hole_barrier_ev": 4.17, "percent_with_a_gap": 100.0}, "partly_crystallised": false, "strongest_bragg_peak_of_the_cations": 0.264, "mean_atom_of_the_channel_faces": {"bonds_to_insulator_anions": 2.0, "bonds_to_insulator_cations": 0.062, "bonds_along_the_face": 0.0, "share_with_under_four_bonds": 0.062}, "largest_force_left_ev_angstrom": 0.113, "quench_ps": 13.8, "structure_from_learned_potential": {"lattice_angstrom": [[11.336, 0.0, 0.0], [0.0, 11.336, 0.0], [0.0, 0.0, 33.345]], "sites_fractional": [["Ga", 0.9978, 0.045, 0.4268], ["Ga", 0.2302, 0.2454, 0.4248], ["Ga", 0.0091, 0.5027, 0.4189], ["Ga", 0.1977, 0.7454, 0.4296], ["Ga", 0.5271, 0.9873, 0.4295], ["Ga", 0.7844, 0.3278, 0.4259], ["Ga", 0.5011, 0.5186, 0.4224], ["Ga", 0.7272, 0.7392, 0.4281], ["As", 0.1279, 0.3741, 0.3775], ["As", 0.3824, 0.1222, 0.3904], ["As", 0.1096, 0.8912, 0.3857], ["As", 0.3579, 0.6381, 0.3873], ["As", 0.6223, 0.3876, 0.3806], ["As", 0.8658, 0.1515, 0.3837], ["As", 0.6234, 0.866, 0.3798], ["As", 0.8736, 0.6329, 0.3839], ["Ga", 0.998, 0.2514, 0.3381], ["Ga", 0.2549, 0.0025, 0.3434], ["Ga", 0.9985, 0.7546, 0.3407], ["Ga", 0.2546, 0.5037, 0.3398], ["Ga", 0.4999, 0.2472, 0.3421], ["Ga", 0.7507, 0.003, 0.3416], ["Ga", 0.4941, 0.748, 0.3398], ["Ga", 0.7536, 0.5063, 0.3393], ["As", 0.125, 0.125, 0.2975], ["As", 0.375, 0.375, 0.2975], ["As", 0.125, 0.625, 0.2975], ["As", 0.375, 0.875, 0.2975], ["As", 0.625, 0.125, 0.2975], ["As", 0.875, 0.375, 0.2975], ["As", 0.625, 0.625, 0.2975], ["As", 0.875, 0.875, 0.2975], ["Ga", 0.0, 0.0, 0.255], ["Ga", 0.25, 0.25, 0.255], ["Ga", 0.0, 0.5, 0.255], ["Ga", 0.25, 0.75, 0.255], ["Ga", 0.5, 0.0, 0.255], ["Ga", 0.75, 0.25, 0.255], ["Ga", 0.5, 0.5, 0.255], ["Ga", 0.75, 0.75, 0.255], ["As", 0.125, 0.375, 0.2125], ["As", 0.375, 0.125, 0.2125], ["As", 0.125, 0.875, 0.2125], ["As", 0.375, 0.625, 0.2125], ["As", 0.625, 0.375, 0.2125], ["As", 0.875, 0.125, 0.2125], ["As", 0.625, 0.875, 0.2125], ["As", 0.875, 0.625, 0.2125], ["Ga", 0.0, 0.25, 0.17], ["Ga", 0.25, 0.0, 0.17], ["Ga", 0.0, 0.75, 0.17], ["Ga", 0.25, 0.5, 0.17], ["Ga", 0.5, 0.25, 0.17], ["Ga", 0.75, 0.0, 0.17], ["Ga", 0.5, 0.75, 0.17], ["Ga", 0.75, 0.5, 0.17], ["As", 0.125, 0.125, 0.1275], ["As", 0.375, 0.375, 0.1275], ["As", 0.125, 0.625, 0.1275], ["As", 0.375, 0.875, 0.1275], ["As", 0.625, 0.125, 0.1275], ["As", 0.875, 0.375, 0.1275], ["As", 0.625, 0.625, 0.1275], ["As", 0.875, 0.875, 0.1275], ["Ga", 0.9979, 0.0029, 0.084], ["Ga", 0.2558, 0.2467, 0.0847], ["Ga", 0.0057, 0.4965, 0.0832], ["Ga", 0.2524, 0.7489, 0.0877], ["Ga", 0.5016, 0.9983, 0.0865], ["Ga", 0.7494, 0.2518, 0.0853], ["Ga", 0.504, 0.4961, 0.0839], ["Ga", 0.7508, 0.7511, 0.0858], ["As", 0.1446, 0.3752, 0.0399], ["As", 0.3798, 0.118, 0.044], ["As", 0.1268, 0.8659, 0.0465], ["As", 0.3754, 0.6298, 0.0427], ["As", 0.6239, 0.3664, 0.0402], ["As", 0.8806, 0.1411, 0.0418], ["As", 0.64, 0.8922, 0.0443], ["As", 0.8721, 0.6247, 0.043], ["Ga", 0.0057, 0.2659, 0.9968], ["Ga", 0.2394, 0.0003, 0.0061], ["Ga", 0.018, 0.7314, 0.003], ["Ga", 0.2493, 0.5211, 0.9955], ["Ga", 0.5163, 0.217, 0.9978], ["Ga", 0.7432, 0.0391, 0.9975], ["Ga", 0.5203, 0.7531, 0.011], ["Ga", 0.7754, 0.472, 0.0022], ["O", 0.4071, 0.6071, 0.5819], ["Hf", 0.4929, 0.2874, 0.8296], ["O", 0.8765, 0.8562, 0.8965], ["Hf", 0.4128, 0.9033, 0.7024], ["Si", 0.0968, 0.121, 0.9393], ["Si", 0.0505, 0.6922, 0.6883], ["O", 0.7389, 0.0455, 0.7569], ["O", 0.1176, 0.1435, 0.4544], ["O", 0.0703, 0.4611, 0.8269], ["O", 0.0161, 0.2367, 0.94], ["O", 0.3466, 0.3833, 0.7264], ["O", 0.7441, 0.0939, 0.6767], ["O", 0.3404, 0.9038, 0.5376], ["O", 0.2198, 0.2187, 0.7647], ["O", 0.6657, 0.0479, 0.4492], ["Si", 0.2445, 0.2853, 0.7231], ["O", 0.8328, 0.4654, 0.8819], ["O", 0.4878, 0.6156, 0.9022], ["Si", 0.5196, 0.5539, 0.6059], ["O", 0.8721, 0.2213, 0.6242], ["O", 0.7586, 0.4238, 0.619], ["O", 0.2306, 0.9253, 0.6017], ["O", 0.541, 0.4165, 0.5907], ["Si", 0.7629, 0.9756, 0.4763], ["Si", 0.7867, 0.5518, 0.9189], ["O", 0.6705, 0.655, 0.6868], ["Si", 0.7492, 0.4224, 0.8432], ["O", 0.7922, 0.0397, 0.845], ["O", 0.2866, 0.1983, 0.6869], ["O", 0.1109, 0.562, 0.6816], ["O", 0.6447, 0.2175, 0.6151], ["O", 0.5588, 0.0146, 0.718], ["O", 0.0987, 0.5906, 0.9803], ["O", 0.4389, 0.8885, 0.7672], ["O", 0.1197, 0.0316, 0.5251], ["Si", 0.7774, 0.7261, 0.7081], ["Si", 0.9141, 0.8039, 0.5713], ["O", 0.9, 0.0062, 0.4669], ["Si", 0.2216, 0.3827, 0.5041], ["O", 0.4546, 0.7419, 0.6957], ["O", 0.0381, 0.0094, 0.9183], ["O", 0.9641, 0.154, 0.7774], ["O", 0.3368, 0.1636, 0.6089], ["O", 0.5727, 0.7005, 0.7961], ["Si", 0.3482, 0.5893, 0.9074], ["O", 0.2997, 0.937, 0.9592], ["O", 0.7099, 0.6547, 0.8997], ["Hf", 0.1171, 0.1238, 0.7976], ["O", 0.094, 0.7562, 0.7308], ["O", 0.64, 0.6266, 0.5996], ["O", 0.2894, 0.7224, 0.9069], ["O", 0.4521, 0.889, 0.4649], ["O", 0.6671, 0.5684, 0.5246], ["O", 0.9363, 0.4118, 0.575], ["O", 0.0219, 0.9605, 0.7], ["O", 0.5069, 0.5453, 0.7316], ["O", 0.0151, 0.8187, 0.9593], ["O", 0.5076, 0.459, 0.4733], ["O", 0.9293, 0.3868, 0.4479], ["O", 0.5827, 0.9223, 0.8213], ["Hf", 0.1575, 0.8809, 0.549], ["Si", 0.7054, 0.0024, 0.7116], ["O", 0.4324, 0.0729, 0.9092], ["Si", 0.4013, 0.4817, 0.756], ["O", 0.3075, 0.4747, 0.5272], ["Hf", 0.0933, 0.9484, 0.6446], ["O", 0.7346, 0.3419, 0.5501], ["O", 0.0895, 0.4436, 0.5086], ["O", 0.9076, 0.6036, 0.9381], ["Si", 0.5855, 0.7093, 0.917], ["Si", 0.2744, 0.7936, 0.8649], ["O", 0.0837, 0.2093, 0.8504], ["O", 0.0948, 0.7726, 0.6521], ["O", 0.1999, 0.6734, 0.5459], ["Si", 0.1025, 0.4226, 0.6704], ["O", 0.628, 0.1261, 0.9761], ["Hf", 0.0543, 0.621, 0.5105], ["Si", 0.6394, 0.5048, 0.4834], ["O", 0.8458, 0.3184, 0.8303], ["O", 0.7321, 0.392, 0.4761], ["O", 0.7767, 0.7597, 0.8265], ["O", 0.6468, 0.6023, 0.4447], ["O", 0.9045, 0.6897, 0.6898], ["O", 0.0672, 0.4485, 0.9144], ["Hf", 0.3979, 0.0022, 0.5946], ["O", 0.4541, 0.4143, 0.7945], ["O", 0.1909, 0.3528, 0.6382], ["Si", 0.7142, 0.6667, 0.7975], ["Hf", 0.0059, 0.3562, 0.8662], ["O", 0.7131, 0.4828, 0.9523], ["O", 0.9051, 0.6735, 0.5899], ["O", 0.1253, 0.1216, 0.637], ["Si", 0.4928, 0.8156, 0.8056], ["Si", 0.7023, 0.9629, 0.5647], ["O", 0.9325, 0.4174, 0.982], ["O", 0.735, 0.5305, 0.8119], ["Si", 0.1002, 0.1586, 0.5051], ["O", 0.2287, 0.8163, 0.4792], ["O", 0.2979, 0.5678, 0.7726], ["Si", 0.894, 0.3611, 0.6179], ["O", 0.1309, 0.9601, 0.7742], ["Si", 0.3665, 0.8289, 0.4964], ["O", 0.2664, 0.3667, 0.4586], ["Hf", 0.5467, 0.0503, 0.7808], ["Si", 0.3121, 0.9982, 0.9166], ["Si", 0.0082, 0.5106, 0.9522], ["O", 0.4017, 0.6924, 0.5082], ["O", 0.1249, 0.1054, 0.987], ["O", 0.2042, 0.2481, 0.5208], ["O", 0.8386, 0.9759, 0.961], ["O", 0.7773, 0.838, 0.5641], ["Si", 0.3792, 0.2067, 0.9168], ["O", 0.5623, 0.9681, 0.5721], ["O", 0.7697, 0.0269, 0.602], ["Hf", 0.7359, 0.8819, 0.8646], ["O", 0.7494, 0.8328, 0.471], ["Hf", 0.2026, 0.5715, 0.8217], ["O", 0.0014, 0.9021, 0.592], ["O", 0.4879, 0.55, 0.653], ["O", 0.591, 0.8388, 0.8976], ["O", 0.9734, 0.2181, 0.513], ["Hf", 0.8914, 0.371, 0.5141], ["O", 0.1699, 0.7349, 0.839], ["O", 0.7467, 0.8681, 0.7032], ["O", 0.7741, 0.6854, 0.7543], ["O", 0.3015, 0.5269, 0.8665], ["O", 0.388, 0.2857, 0.8783], ["O", 0.6339, 0.2008, 0.8], ["O", 0.4204, 0.1381, 0.805], ["Si", 0.757, 0.1379, 0.6308], ["O", 0.9995, 0.7874, 0.5301], ["O", 0.1209, 0.3505, 0.7118], ["O", 0.2387, 0.9236, 0.7027], ["O", 0.6283, 0.3689, 0.8579], ["Hf", 0.8081, 0.1512, 0.8029], ["O", 0.9684, 0.4097, 0.6546], ["O", 0.3193, 0.5169, 0.9474], ["Si", 0.2358, 0.2104, 0.6405], ["Si", 0.3324, 0.6096, 0.5411], ["O", 0.4401, 0.9518, 0.647], ["O", 0.2347, 0.1328, 0.9187], ["Si", 0.9387, 0.9127, 0.9348], ["O", 0.4092, 0.2629, 0.959], ["O", 0.8942, 0.5572, 0.5169], ["Si", 0.1174, 0.9007, 0.7304], ["O", 0.5849, 0.7124, 0.9652], ["O", 0.262, 0.9316, 0.8777], ["O", 0.09, 0.6265, 0.451], ["Si", 0.6609, 0.3413, 0.5916], ["Hf", 0.7796, 0.564, 0.5714], ["O", 0.3922, 0.7811, 0.8372], ["Si", 0.5316, 0.623, 0.6918], ["O", 0.7367, 0.0201, 0.522]]}, "structure_after_r2scan": {"lattice_angstrom": [[11.336, 0.0, 0.0], [0.0, 11.336, 0.0], [0.0, 0.0, 33.345]], "sites_fractional": [["Ga", 0.9959, 0.036, 0.4255], ["Ga", 0.2266, 0.2368, 0.424], ["Ga", 0.006, 0.4933, 0.4181], ["Ga", 0.1929, 0.7362, 0.4293], ["Ga", 0.5237, 0.9781, 0.4286], ["Ga", 0.7804, 0.3183, 0.4243], ["Ga", 0.4989, 0.5117, 0.4206], ["Ga", 0.7241, 0.7288, 0.4274], ["As", 0.1271, 0.368, 0.3769], ["As", 0.3809, 0.1165, 0.3904], ["As", 0.109, 0.8851, 0.3854], ["As", 0.355, 0.6335, 0.3874], ["As", 0.6206, 0.3818, 0.3791], ["As", 0.8638, 0.146, 0.3832], ["As", 0.622, 0.8589, 0.379], ["As", 0.8724, 0.6275, 0.3837], ["Ga", 0.9952, 0.2479, 0.3378], ["Ga", 0.2532, 0.9997, 0.3432], ["Ga", 0.9965, 0.7518, 0.3405], ["Ga", 0.2523, 0.5007, 0.3396], ["Ga", 0.4961, 0.2429, 0.3416], ["Ga", 0.7485, 0.9996, 0.3416], ["Ga", 0.4905, 0.7439, 0.3395], ["Ga", 0.7514, 0.5036, 0.3389], ["As", 0.125, 0.125, 0.2975], ["As", 0.375, 0.375, 0.2975], ["As", 0.125, 0.625, 0.2975], ["As", 0.375, 0.875, 0.2975], ["As", 0.625, 0.125, 0.2975], ["As", 0.875, 0.375, 0.2975], ["As", 0.625, 0.625, 0.2975], ["As", 0.875, 0.875, 0.2975], ["Ga", 0.0, 0.0, 0.255], ["Ga", 0.25, 0.25, 0.255], ["Ga", 0.0, 0.5, 0.255], ["Ga", 0.25, 0.75, 0.255], ["Ga", 0.5, 0.0, 0.255], ["Ga", 0.75, 0.25, 0.255], ["Ga", 0.5, 0.5, 0.255], ["Ga", 0.75, 0.75, 0.255], ["As", 0.125, 0.375, 0.2125], ["As", 0.375, 0.125, 0.2125], ["As", 0.125, 0.875, 0.2125], ["As", 0.375, 0.625, 0.2125], ["As", 0.625, 0.375, 0.2125], ["As", 0.875, 0.125, 0.2125], ["As", 0.625, 0.875, 0.2125], ["As", 0.875, 0.625, 0.2125], ["Ga", 0.0, 0.25, 0.17], ["Ga", 0.25, 0.0, 0.17], ["Ga", 0.0, 0.75, 0.17], ["Ga", 0.25, 0.5, 0.17], ["Ga", 0.5, 0.25, 0.17], ["Ga", 0.75, 0.0, 0.17], ["Ga", 0.5, 0.75, 0.17], ["Ga", 0.75, 0.5, 0.17], ["As", 0.125, 0.125, 0.1275], ["As", 0.375, 0.375, 0.1275], ["As", 0.125, 0.625, 0.1275], ["As", 0.375, 0.875, 0.1275], ["As", 0.625, 0.125, 0.1275], ["As", 0.875, 0.375, 0.1275], ["As", 0.625, 0.625, 0.1275], ["As", 0.875, 0.875, 0.1275], ["Ga", 0.9989, 0.001, 0.084], ["Ga", 0.2565, 0.2453, 0.0844], ["Ga", 0.0066, 0.4938, 0.083], ["Ga", 0.2537, 0.7479, 0.0871], ["Ga", 0.5031, 0.9964, 0.0857], ["Ga", 0.7502, 0.2503, 0.0848], ["Ga", 0.5044, 0.4956, 0.0836], ["Ga", 0.7515, 0.7492, 0.0851], ["As", 0.1433, 0.37, 0.0391], ["As", 0.3776, 0.115, 0.0431], ["As", 0.1241, 0.8624, 0.0456], ["As", 0.375, 0.6268, 0.0415], ["As", 0.6218, 0.3631, 0.0397], ["As", 0.882, 0.1374, 0.0413], ["As", 0.6404, 0.8882, 0.0425], ["As", 0.8717, 0.6188, 0.0422], ["Ga", 0.0087, 0.2559, 0.9945], ["Ga", 0.2368, 0.9962, 0.0051], ["Ga", 0.0177, 0.7238, 0.0024], ["Ga", 0.2481, 0.5147, 0.9951], ["Ga", 0.5154, 0.2131, 0.9969], ["Ga", 0.7445, 0.0351, 0.997], ["Ga", 0.519, 0.7497, 0.0087], ["Ga", 0.7767, 0.464, 0.0017], ["O", 0.3997, 0.5947, 0.5813], ["Hf", 0.4943, 0.265, 0.8264], ["O", 0.8681, 0.8475, 0.8976], ["Hf", 0.4121, 0.8813, 0.6996], ["Si", 0.0971, 0.1108, 0.9359], ["Si", 0.0474, 0.6733, 0.6861], ["O", 0.7399, 0.0248, 0.7537], ["O", 0.1149, 0.1337, 0.4533], ["O", 0.0696, 0.442, 0.8288], ["O", 0.0166, 0.2271, 0.9349], ["O", 0.3378, 0.3664, 0.7238], ["O", 0.7435, 0.0703, 0.6737], ["O", 0.3352, 0.8921, 0.5365], ["O", 0.2169, 0.2006, 0.7631], ["O", 0.664, 0.0406, 0.4463], ["Si", 0.2367, 0.267, 0.7212], ["O", 0.8305, 0.4456, 0.8819], ["O", 0.4897, 0.5958, 0.9014], ["Si", 0.5128, 0.5373, 0.604], ["O", 0.8653, 0.2082, 0.6231], ["O", 0.7502, 0.4093, 0.6176], ["O", 0.2245, 0.9094, 0.5999], ["O", 0.5351, 0.4016, 0.5876], ["Si", 0.7586, 0.9667, 0.4738], ["Si", 0.7861, 0.5362, 0.918], ["O", 0.6683, 0.629, 0.6858], ["Si", 0.7508, 0.4008, 0.8424], ["O", 0.793, 0.0189, 0.8411], ["O", 0.2776, 0.1797, 0.685], ["O", 0.1094, 0.5436, 0.6799], ["O", 0.6377, 0.2035, 0.615], ["O", 0.5589, 0.9921, 0.7146], ["O", 0.0977, 0.5836, 0.9794], ["O", 0.4424, 0.8639, 0.7641], ["O", 0.1143, 0.0195, 0.5235], ["Si", 0.775, 0.7021, 0.7064], ["Si", 0.9057, 0.7931, 0.5686], ["O", 0.8966, 0.9929, 0.4646], ["Si", 0.2165, 0.3711, 0.5036], ["O", 0.455, 0.7213, 0.6917], ["O", 0.0409, 0.9963, 0.9159], ["O", 0.9657, 0.1347, 0.7751], ["O", 0.329, 0.1467, 0.6073], ["O", 0.5744, 0.6779, 0.7953], ["Si", 0.3494, 0.5732, 0.9066], ["O", 0.2983, 0.9263, 0.9593], ["O", 0.7094, 0.6388, 0.8985], ["Hf", 0.1167, 0.1041, 0.7962], ["O", 0.0906, 0.7374, 0.7284], ["O", 0.6321, 0.6123, 0.5982], ["O", 0.2951, 0.708, 0.906], ["O", 0.4487, 0.8787, 0.4641], ["O", 0.6606, 0.5503, 0.5237], ["O", 0.9278, 0.4008, 0.5738], ["O", 0.0211, 0.9421, 0.6981], ["O", 0.4998, 0.5263, 0.7299], ["O", 0.0101, 0.8117, 0.959], ["O", 0.5029, 0.4466, 0.4707], ["O", 0.9239, 0.3785, 0.4466], ["O", 0.5849, 0.901, 0.8183], ["Hf", 0.1513, 0.8675, 0.5467], ["Si", 0.7053, 0.9796, 0.7088], ["O", 0.4351, 0.0578, 0.9098], ["Si", 0.395, 0.461, 0.7542], ["O", 0.3031, 0.4623, 0.5267], ["Hf", 0.0878, 0.9303, 0.6423], ["O", 0.7299, 0.3221, 0.5491], ["O", 0.0848, 0.4318, 0.508], ["O", 0.9058, 0.5915, 0.9369], ["Si", 0.5848, 0.6937, 0.9153], ["Si", 0.2776, 0.7776, 0.8638], ["O", 0.0836, 0.1903, 0.8491], ["O", 0.0888, 0.7539, 0.6494], ["O", 0.1934, 0.661, 0.5444], ["Si", 0.0961, 0.4048, 0.6688], ["O", 0.6292, 0.123, 0.9763], ["Hf", 0.0473, 0.6073, 0.5093], ["Si", 0.6346, 0.4904, 0.4818], ["O", 0.8476, 0.2969, 0.8301], ["O", 0.7264, 0.3767, 0.475], ["O", 0.7797, 0.7375, 0.8253], ["O", 0.6454, 0.5901, 0.4437], ["O", 0.9017, 0.6668, 0.6878], ["O", 0.0686, 0.439, 0.9139], ["Hf", 0.3914, 0.9869, 0.5926], ["O", 0.4522, 0.3899, 0.7912], ["O", 0.1827, 0.3345, 0.6364], ["Si", 0.7162, 0.6446, 0.7964], ["Hf", 0.0057, 0.3346, 0.8678], ["O", 0.713, 0.4691, 0.9521], ["O", 0.8944, 0.6639, 0.5883], ["O", 0.1166, 0.1043, 0.635], ["Si", 0.4944, 0.7941, 0.8032], ["Si", 0.6953, 0.9529, 0.5611], ["O", 0.9343, 0.4074, 0.981], ["O", 0.7377, 0.5086, 0.8109], ["Si", 0.0959, 0.1473, 0.5038], ["O", 0.2242, 0.808, 0.4787], ["O", 0.294, 0.5458, 0.7729], ["Si", 0.8862, 0.3477, 0.6166], ["O", 0.1311, 0.9412, 0.7721], ["Si", 0.3629, 0.818, 0.4954], ["O", 0.2607, 0.3573, 0.4581], ["Hf", 0.5494, 0.0288, 0.7775], ["Si", 0.3139, 0.9836, 0.9161], ["Si", 0.0088, 0.5017, 0.9512], ["O", 0.3958, 0.6809, 0.5074], ["O", 0.1224, 0.1015, 0.9843], ["O", 0.1996, 0.2362, 0.5201], ["O", 0.846, 0.9831, 0.9601], ["O", 0.7697, 0.8277, 0.5602], ["Si", 0.3815, 0.1924, 0.9153], ["O", 0.5558, 0.9569, 0.5689], ["O", 0.7637, 0.0158, 0.5982], ["Hf", 0.7348, 0.8625, 0.8617], ["O", 0.7409, 0.8242, 0.4699], ["Hf", 0.1987, 0.5547, 0.822], ["O", 0.9932, 0.8888, 0.5902], ["O", 0.4844, 0.5259, 0.6513], ["O", 0.5881, 0.8213, 0.8943], ["O", 0.9683, 0.2058, 0.5113], ["Hf", 0.8843, 0.3575, 0.513], ["O", 0.1702, 0.7192, 0.8392], ["O", 0.7448, 0.8442, 0.701], ["O", 0.7739, 0.663, 0.7528], ["O", 0.3004, 0.511, 0.866], ["O", 0.3899, 0.2648, 0.8752], ["O", 0.6348, 0.18, 0.7967], ["O", 0.4227, 0.1149, 0.8019], ["Si", 0.7514, 0.1227, 0.6286], ["O", 0.9927, 0.7746, 0.5281], ["O", 0.1122, 0.3308, 0.7099], ["O", 0.2382, 0.9013, 0.7009], ["O", 0.6285, 0.3461, 0.8555], ["Hf", 0.8091, 0.1329, 0.8001], ["O", 0.9612, 0.3965, 0.6531], ["O", 0.3189, 0.5045, 0.9473], ["Si", 0.2274, 0.1926, 0.6387], ["Si", 0.3259, 0.5979, 0.5402], ["O", 0.4348, 0.9334, 0.6444], ["O", 0.237, 0.1191, 0.9169], ["Si", 0.9369, 0.9069, 0.934], ["O", 0.4099, 0.2535, 0.9567], ["O", 0.8877, 0.5436, 0.5157], ["Si", 0.1166, 0.8814, 0.7283], ["O", 0.5841, 0.7037, 0.9635], ["O", 0.2672, 0.9158, 0.8769], ["O", 0.0859, 0.6166, 0.4503], ["Si", 0.654, 0.3251, 0.59], ["Hf", 0.7727, 0.5504, 0.5703], ["O", 0.3929, 0.7636, 0.835], ["Si", 0.5285, 0.6, 0.6898], ["O", 0.7306, 0.0131, 0.5191]]}, "definitions": "The barrier for holes is the channel's valence edge less the insulator's, and that for electrons is the insulator's conduction edge less the channel's. By our own rule, the glass's valence edge passes over one filled level for every 20 anions, which in oxides usually puts it 0.2 to 0.7 eV under the highest, and with nitrogen can put it further. Its conduction edge passes over up to as many empty levels that are spread over fewer than ten atoms.", "run_times": ["r²SCAN and HSE06 on the channel's crystal in our DFT code (8 atoms): 46 s on 16 vCPUs (Intel Xeon).", "melt, quench and vibrations of the glass with PET-MAD, 6 runs (111 atoms): 2,100 to 2,562 s each on 4 vCPUs (AMD EPYC).", "r²SCAN relaxation of the glass in our DFT code, 6 runs (111 atoms): 136 to 384 s each on 16 vCPUs (AMD EPYC, Intel Xeon).", "levels of the glass in our DFT code, once with HSE06 and twice with dielectric-dependent PBE0, 6 runs (111 atoms): 381 to 595 s each on 16 vCPUs (AMD EPYC, Intel Xeon).", "melt and quench of the insulator on the channel with PET-MAD, 10 runs (241 atoms): 856 to 1,447 s each on 16 vCPUs (AMD EPYC, Intel Xeon).", "r²SCAN relaxation of the stack in our DFT code, 10 runs (241 atoms): 224 to 733 s each on 16 vCPUs (AMD EPYC, Intel Xeon)."]}